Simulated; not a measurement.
{"step": "SiH4* → SiH3* + H*", "covered_by": "hfac*, 2 in the cell, or 1.3 a nm²", "abbreviations": {"hfac": "hexafluoroacetylacetonate, C5HO2F6"}, "face": "Rh(111)", "about": "Part of a network of reactions for the thermal atomic layer deposition of Rh on itself. The slab was cut from the crystal at rev-vdW-DF2's lattice (a = 3.811 Å), and is 6.6 Å thick, with its lowest 50% of atoms held. In rev-vdW-DF2's tests of this slab with Cl, CO and an adatom, a finer k-mesh than the energies' moved an energy of adsorption by up to 0.01 eV (0.6%), a wider cell (where the site was the same) by 0.04 eV (2.1%), and more held layers by 0.06 eV (3.0%), where the percentages are of those energies' mean size. The clean slab has no moment in rev-vdW-DF2, but r²SCAN+rVV10 has a magnetic state that is 3 meV an atom lower, which isn't used.", "method": "Plane-wave PAW DFT in our DFT code. rev-vdW-DF2 made the structures and vibrations, from starts that learned potentials proposed, and r²SCAN+rVV10, optB88-vdW and RPBE are single points on those structures. optB88-vdW is close kin to rev-vdW-DF2, so their agreement shows little. RPBE has no dispersion, so it binds large fragments too weakly, to the slab and to each other. A star marks what is adsorbed. Energies are electronic, with no zero-point energy unless they say so. PET-MAD ran with D3 dispersion. The slab is Rh100, with its lowest 50 atoms held, in a cell of 1.57 nm² by 27.5 Å, with a dipole correction. Its k-mesh is 2×2 shifted for structures and 3×3 for energies, which are extrapolated from a Gaussian smearing of 0.2 eV. Each energy had a search for lower electronic states. rev-vdW-DF2's also tested for a magnet, and the other methods have spin only where it found one. In a bond or a structure the slab's atoms are marked (s) and the layer's (l), and z is from the slab's highest atom under the layer alone. Atoms count as bonded within 1.22 times the sum of their covalent radii plus 0.1 Å, and hollows of different stacking aren't told apart. Wavenumbers are with the slab held still, so by the reduced mass the stretch of a bond to one of its atoms is too low, by up to about half where that atom is much the lighter. The layer is held still too, so the stretch of a heavy atom's bond to one of its light atoms can be several times too low. The layer's copies are spectators, and whatever the equation names is added to them. Every structure has that same count, which stay whole on the slab but are arranged anew, and its energy is taken against the layer alone, as its own search arranged it, which needn't be the lowest way. What is added can squeeze the spectators into the rest of a small cell, which can cost more than on a wide face at this coverage. Only a metal atom that is added, bare or in a complex, may bond to spectators, and not if one of its ligands is their like. Any other bond to one counts as another species, and so as another step. Whether such a layer would form, or last at a process's temperature, isn't tested here. Each reactant and product is at its lowest found, in a cell of its own with the whole layer. But SiH4* was sought by landing the free molecule, so a lower form may lie behind a barrier. A path may pass through such a form, and the values still count from the given one.", "the_layer_alone_in_rev-vdW-DF2": {"copies_by_their_bonds": {"C to 1 Rh (×3); O to 1 Rh; O to 2 Rh": 2}}, "search": "The learned potential PET-MAD began 36 scans and 80 guesses with the bonds half made, tried tops in 48 further arrangements of the spectators, and refined the lowest. DFT tried 2 of its lowest paths, and a lower one may exist. Moves between sites, of the spectators too, are taken to be faster than the step.", "known_errors": ["Against 15 barriers of small molecules on Ru, Rh, Ir and NiAl, derived from measurements (three are those of functionals that match molecular beams, one of them RPBE), the mean absolute error was 0.41 eV (46% of the mean size) in rev-vdW-DF2, 0.50 (55%) in r²SCAN+rVV10, 0.35 (39%) in optB88-vdW and 0.16 (18%) in RPBE. On average rev-vdW-DF2 put the 7 from the gas 0.56 eV (77%) too low, the 5 splittings on the surface 0.29 eV (31%) too low and the 3 recombinations 0.28 eV (22%) too high. In rev-vdW-DF2, 29 differences between them of over 0.2 eV (0.87 on average) were 58% off, and 86% had the right sign. So rev-vdW-DF2 missed our pass mark (0.2 eV and 25%, with differences under 50% off and 85% right in sign). RPBE met it. Trends between faces are barely tested. No measured case had a halogen, a precursor or a large ligand, or was on Mo or a silicide.", "That check is of clean faces. Among spectators only two values were checked, water's binding among O on Ru and CO's barrier to burning among O on Rh (with 0.44 of a layer, against the measured 0.5), and the mean absolute error was 0.18 eV (20% of the mean size) in rev-vdW-DF2, 0.33 (37%) in r²SCAN+rVV10, 0.18 (21%) in optB88-vdW and 0.27 (30%) in RPBE. These are too few for a pass.", "A lower arrangement may exist. A fragment that is no step's reactant has seldom had such a start.", "Of 161 random states and tops on covered faces, a search twice as long from another seed found one lower by over 0.1 eV for 29 (18%), by 1.12 eV at most, and only a higher one for 25. It found one for 1 of the 2 that had none.", "In 14 random cases with no spin in the narrower cells, VASP's r²SCAN+rVV10 gave the saddles' heights over their two ends within 0.008 eV of this program's on average (1.0% of their mean size), and 0.04 eV at worst."], "outcome": "On the lowest proposed path DFT found no saddle, and its start relaxed straight to the products. The top is no stationary point: DFT relaxed it with its reacting coordinates held where PET-MAD's path was highest, and with springs on any other bond within the adsorbate that was about to part.", "reaction_energy_eV": {"covered": {"rev-vdW-DF2": -2.75, "r²SCAN+rVV10": -3.2, "optB88-vdW": -2.44, "RPBE": -2.05, "range": "1.15 eV, 44% of their mean size (0.76 eV without RPBE)", "signs": "agree"}}, "in_rev-vdW-DF2": {"apart": {"SiH4*": "it lies clear of the slab", "H*": "H to 3 Rh", "SiH3*": "Si to 3 Rh; H to 1 Rh (×2)"}, "along_the_path": {"top": {"eV_against_the_top_on_the_structures_mesh": 0.0, "parting_Si1–H4_Å": 1.49, "bonded": "it lies clear of the slab"}, "after": {"eV_against_the_top_on_the_structures_mesh": -2.93, "parting_Si1–H4_Å": 2.89, "bonded": "Si to 3 Rh; H to 3 Rh (×3)"}}, "at_the_top": {"bonds_to_the_slab_Å": "none, and the nearest contact is 4.62 Å", "own_bonds_Å": {"Si1–H2": 1.49, "Si1–H3": 1.49, "Si1–H4": 1.49, "Si1–H5": 1.49}, "bader_charge_e": 0.02, "bader_charges_e": {"Si1": 2.63, "H2": -0.65, "H3": -0.65, "H4": -0.65, "H5": -0.66}, "work_function_eV": {"the_layer_alone": 5.93, "with_it": 5.87}, "wavenumbers_cm-1": "69i 23 35 48 76 104 882 884 890 945 951 2179 2188 2188 2198", "to_the_nearest_spectators_Å": ["H5–H(l) 2.30", "Si1–F(l) 4.60"], "structure_Å": "Si1 0.00 0.00 5.64; H2 0.91 1.02 6.23; H3 -1.30 0.00 6.36; H4 0.63 -1.35 5.74; H5 -0.24 0.33 4.21; H(l) 0.26 -1.03 2.42; F(l) -0.79 3.63 2.94"}}, "notes": ["Some of the clean face's values are from a cell of another width.", "Past the top further bonds part, to give SiH* + 3 H*, so the path doesn't end at the equation's products.", "Where a top lies below the reactants or the products, the barrier is only the rise to the higher of those."], "doubts": ["Some of these results are doubtful; see the notes after them."], "notes_on_the_results": {"doubts": ["In rev-vdW-DF2 3 of 4 starts of SiH4* didn't stay as they were. The lowest of those became SiH* + 3 H*, 2.94 eV below the given state, which may be short-lived.", "On PET-MAD 42 of 56 starts of SiH4* broke up, so it may split where it reaches the slab, as most of those starts put it in a ready hole in the layer. Its state is only the lowest that stayed whole."]}, "run_times": ["a search for a fragment's layers with the learned potential PET-MAD (184 atoms): 4,902 s on 16 vCPUs (AMD EPYC).", "anneals by molecular dynamics, and relaxations with a learned potential, and not DFT (128 atoms): 99 s on one shared H100.", "relaxations with a learned potential, and not DFT (128 atoms): 2 s on one shared H100.", "rev-vdW-DF2 relaxation of a slab in our DFT code, 4 runs (128 atoms): 282 to 428 s each on 16 vCPUs (AMD EPYC).", "rev-vdW-DF2 single point on a slab in our DFT code, with a search for lower electronic states, 2 runs (128 atoms): 351 to 1,895 s each on 16 vCPUs (AMD EPYC, Intel Xeon).", "a search for a fragment's poses with the learned potential PET-MAD (105 atoms): 216 s on 16 vCPUs (AMD EPYC).", "a search for a fragment's poses among spectators with the learned potential PET-MAD (133 atoms): 669 s on 16 vCPUs (AMD EPYC).", "a search for a step's saddles with the learned potential PET-MAD (133 atoms): 6,269 s on 16 vCPUs (AMD EPYC).", "rev-vdW-DF2 search for a saddle and its ends in our DFT code, with the learned potential PET-MAD choosing the steps (133 atoms): 2,493 s on 16 vCPUs (AMD EPYC).", "r²SCAN+rVV10 single point on a slab in our DFT code, with a search for lower electronic states, 2 runs (128 to 133 atoms): 606 to 1,830 s each on 16 vCPUs (AMD EPYC, Intel Xeon).", "optB88-vdW single point on a slab in our DFT code, with a search for lower electronic states, 2 runs (128 to 133 atoms): 157 to 187 s each on 16 vCPUs (AMD EPYC).", "RPBE single point on a slab in our DFT code, with a search for lower electronic states, 2 runs (128 to 133 atoms): 149 to 195 s each on 16 vCPUs (AMD EPYC, Intel Xeon).", "a run of our DFT code that needed more memory (133 atoms): 696 s on 16 vCPUs (Intel Xeon).", "rev-vdW-DF2 single point on a slab in our DFT code, with a search for lower electronic states (133 atoms): 610 s on 32 vCPUs (AMD EPYC).", "rev-vdW-DF2 force constants of an adsorbate by finite differences in our DFT code (133 atoms): 1,769 s on 16 vCPUs (Intel Xeon)."]}